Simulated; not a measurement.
{"material": "amorphous SiO₂/largely crystalline HfO₂ with an oxide layer of 75% Pr and 25% Gd", "family": "dipole layers between amorphous silica and largely crystalline hafnia", "design": {"dopant": "Pr", "codopant": "Gd", "share": 25}, "added_cations_1e14_per_cm2": {"Gd": 1.81, "Pr": 5.44}, "method": "Learned potentials made this structure. NEP89 quenched the two films, and PET-MAD relaxed them, and then, with every mass set to 25 u, melted the middle of the stack at 5000 K, held it at 3200 K for 4.5 ps, cooled it to 1400 K in 9 ps and then to 100 K, and relaxed it. r²SCAN in VASP at 420 eV (PAW, Γ point, dipole correction) then relaxed it for up to 12 steps, towards 0.12 eV/Å. Atoms tagged 0 stayed where the potentials put them, and those tagged 2 moved as one body. A threshold shift is the vacuum step of a blank, which is the same stack with a layer of HfO₂, less this stack's. The learned potential is poor for open 4f shells, so it melted Y in place of Gd, and only the DFT relaxation tells the two apart. There Gd is trivalent, with its 4f electrons held in the core, so their levels are left out of the gap. The learned potential is poor for open 4f shells, so it melted La in place of Pr, and only the DFT relaxation tells the two apart. There Pr is trivalent, with its 4f electrons held in the core, so their levels are left out of the gap. Our DFT code has no PAW file of Eu, Gd or Yb with 4f in the core, so VASP calculated these cells. The undoped ones are our DFT code's.", "check_against_measurements": "This method missed its check: for six elements, differences between mean shifts were 0.32 V off, where 0.25 was allowed and predicting no change gives 0.44. That supports a large change's direction, and not its size. The other quantities are unchecked. Measured with Gd alone, in other stacks: about −0.35 V from a cap of unknown dose, though +0.11 V without the gate's silicon overlayer (Caraveo-Frescas et al., Applied Physics Letters, 2012). No measured shift was compared for Pr.", "limits": "There is no silicon channel, gate metal or fixed charge, and the layer was put at the interface by hand. The potentials have no explicit long-range electrostatics. PET-MAD's energies favour large dipoles more than r²SCAN's do, so it probably exaggerates differences between layers. The slab's free faces can set its gap. The melt's height is fixed by an assumed volume for each oxide, which the added thickness mostly repeats.", "note": "This is one small glass. Its step scatters from glass to glass by 0.6 to 1.2 V, depending on the layer, so only the mean of many is a prediction. A state's shares are of its weight inside VASP's PAW spheres, and another division would give other shares.", "caution": "Some of these results are doubtful; see the notes after them.", "zero_of_the_shifts": "The blank only adds HfO₂ to HfO₂, which should shift nothing, yet its vacuum step lies 0.26 ± 0.05 V from that of the stack with no layer, for an unknown cause. So the zero of these shifts is unsure by about that much, and those from the blank were mostly more negative than the measured ones.", "threshold_shift_of_all_cells_V": {"mean": -0.551, "standard_error": 0.065, "cells": 128, "mean_from_the_stack_with_no_layer": -0.287}, "r2SCAN": {"vacuum_step_hafnia_less_silica_eV": -0.408, "slab_gap_eV": 4.231, "highest_filled_state_shares": {"O": 0.91, "Si": 0.0, "Hf": 0.07, "Pr": 0.02, "Gd": 0.0}, "lowest_empty_state_shares": {"O": 0.54, "Si": 0.28, "Hf": 0.0, "Pr": 0.07, "Gd": 0.11}, "threshold_shift_V": -0.543, "largest_force_left_eV_per_angstrom": 0.112, "dopants": {"Gd": {"effective_coordination_number": 4.74, "oxygen_bond_angstrom": 2.241, "share_of_its_oxygens_on_Si": 0.9, "share_of_its_oxygens_on_Hf": 0.0}, "Pr": {"effective_coordination_number": 5.37, "oxygen_bond_angstrom": 2.401, "share_of_its_oxygens_on_Si": 0.59, "share_of_its_oxygens_on_Hf": 0.41}}, "Si_O_Si_bridges": 38, "oxygens_on_one_Si": 19, "O_O_bonds": 0}, "structure_from_the_learned_potentials": {"cell_angstrom": [10.5, 10.5, 29.0], "elements": "O O O O Si O O Si O O O Si O O Si O O Si O O O O O O O O O O Si O Si O Si O O Si O Si O O O O Si O Si O O Si O O Si Si Si O O Si O O O O O Si Si O Si Si O Si Si Si O O O O O O O O O O Hf Hf Hf Hf Hf O Hf O O Hf Hf O O O O O O O O Hf O O O Hf Hf O Hf O O Hf Hf O Hf O O Hf O O O O O O Hf O O Hf Hf Hf O O Hf Hf Hf O Hf O O O O O O O O O Pr O O O O Pr O Pr O O Gd O Pr Gd O Pr O O O Pr", "tags": "01000010101100001000110010110110011101110110101010101000111111100011011021212121222121112212122222112212122111122221211112211211211122221111122111111111111111111111", "positions_angstrom": [[1.927, 1.31, 7.497], [6.549, 8.178, 10.732], [3.949, 4.829, 5.726], [0.362, 1.265, 5.376], [1.901, 1.433, 5.864], [4.692, 8.739, 5.242], [4.335, 6.471, 11.372], [2.369, 4.428, 5.856], [6.641, 6.259, 12.435], [0.579, 6.617, 7.3], [10.273, 8.331, 12.734], [6.392, 5.759, 13.973], [9.398, 4.539, 7.077], [5.057, 4.369, 7.927], [8.849, 8.543, 5.922], [2.846, 0.21, 5.35], [2.614, 6.341, 13.529], [0.757, 1.27, 8.614], [10.086, 7.746, 5.201], [2.122, 8.178, 5.721], [1.681, 10.375, 12.252], [10.194, 5.894, 11.812], [7.41, 8.107, 5.289], [7.438, 3.297, 8.302], [5.75, 2.843, 10.16], [5.612, 6.641, 6.536], [3.594, 8.644, 12.588], [10.488, 6.908, 14.932], [5.364, 5.053, 6.496], [1.401, 4.016, 11.753], [5.549, 1.715, 11.366], [6.166, 9.104, 7.36], [8.04, 3.655, 6.825], [9.317, 3.47, 11.505], [0.113, 4.833, 9.416], [9.529, 8.918, 8.913], [9.86, 1.13, 7.809], [2.672, 9.759, 13.396], [6.719, 0.468, 11.415], [1.246, 1.648, 10.042], [2.357, 2.89, 5.303], [8.29, 9.763, 9.573], [5.938, 6.644, 11.032], [6.804, 4.389, 6.015], [0.007, 4.452, 11.044], [1.598, 4.3, 7.312], [7.724, 4.847, 14.228], [5.981, 8.136, 6.052], [9.848, 9.45, 15.233], [1.528, 5.65, 5.101], [6.843, 9.757, 10.321], [9.491, 1.085, 6.222], [6.159, 4.01, 9.126], [8.904, 10.156, 5.77], [3.611, 9.394, 7.548], [0.962, 7.053, 5.783], [6.47, 6.994, 15.078], [9.937, 7.808, 10.046], [1.787, 7.456, 11.214], [0.454, 9.831, 8.868], [6.359, 5.47, 9.924], [8.18, 3.252, 16.348], [3.106, 7.094, 12.21], [8.875, 8.168, 7.496], [4.966, 9.235, 8.439], [0.256, 5.11, 7.815], [5.646, 10.383, 9.347], [0.126, 7.397, 11.458], [3.306, 9.262, 5.949], [0.184, 8.405, 14.341], [4.266, 8.27, 9.504], [8.444, 2.309, 6.002], [2.579, 6.649, 23.836], [2.589, 8.1, 20.004], [2.574, 1.4, 23.839], [5.84, 9.994, 16.413], [6.076, 9.089, 23.895], [7.868, 0.144, 18.335], [4.324, 1.439, 21.885], [8.444, 2.669, 17.889], [9.577, 5.278, 22.365], [4.327, 2.692, 23.469], [0.828, 7.941, 23.467], [9.715, 4.277, 18.577], [7.825, 7.942, 23.466], [0.498, 0.426, 18.244], [0.871, 6.99, 19.779], [9.55, 0.276, 20.29], [7.826, 1.442, 21.884], [0.827, 2.691, 23.468], [0.855, 1.744, 19.768], [2.577, 9.09, 23.899], [4.253, 3.1, 18.061], [0.828, 4.163, 22.079], [0.823, 1.44, 21.883], [2.577, 3.841, 23.896], [9.575, 6.646, 23.837], [7.824, 6.691, 21.882], [2.504, 0.324, 20.128], [2.535, 9.63, 18.412], [6.075, 6.648, 23.837], [9.577, 3.837, 23.89], [2.528, 4.917, 16.283], [2.579, 0.028, 22.37], [9.554, 9.464, 18.708], [6.076, 1.399, 23.839], [6.076, 5.278, 22.366], [4.947, 5.154, 14.31], [0.766, 5.624, 18.294], [7.799, 6.866, 19.776], [4.342, 1.784, 19.784], [7.826, 9.415, 22.079], [6.077, 0.028, 22.369], [9.577, 9.086, 23.89], [6.077, 3.84, 23.894], [7.892, 1.592, 19.747], [4.324, 6.689, 21.88], [6.207, 2.831, 19.702], [6.084, 8.05, 19.764], [0.882, 3.073, 18.074], [7.82, 5.435, 18.284], [4.326, 4.162, 22.08], [4.326, 7.94, 23.467], [8.041, 8.12, 18.035], [1.286, 2.483, 14.262], [7.827, 2.692, 23.468], [6.047, 9.602, 18.337], [5.96, 4.33, 18.376], [4.327, 9.413, 22.08], [2.638, 5.554, 20.08], [2.529, 4.349, 18.318], [4.295, 7.001, 19.706], [9.578, 0.028, 22.367], [0.83, 9.414, 22.08], [2.577, 5.277, 22.367], [7.826, 4.164, 22.078], [6.12, 0.337, 20.221], [9.616, 2.836, 20.055], [2.583, 2.865, 19.931], [9.557, 8.046, 20.117], [4.148, 8.332, 18.012], [9.577, 1.396, 23.84], [0.826, 6.689, 21.882], [9.551, 5.54, 20.228], [8.465, 6.742, 16.139], [5.934, 2.475, 12.735], [0.798, 8.411, 18.213], [4.014, 1.198, 11.25], [6.613, 3.699, 16.528], [0.482, 0.982, 15.854], [4.403, 0.4, 18.375], [4.014, 6.636, 15.734], [2.51, 0.127, 16.632], [4.435, 5.686, 18.076], [2.182, 2.048, 12.232], [9.362, 4.438, 16.403], [1.076, 4.785, 14.458], [7.946, 3.021, 13.117], [1.765, 8.9, 14.454], [4.527, 1.165, 15.999], [6.039, 5.536, 20.184], [8.565, 2.247, 15.144], [3.478, 0.476, 14.011], [2.614, 9.714, 10.191]]}, "structure_after_r2SCAN": {"cell_angstrom": [10.5, 10.5, 29.0], "elements": "O O O O Si O O Si O O O Si O O Si O O Si O O O O O O O O O O Si O Si O Si O O Si O Si O O O O Si O Si O O Si O O Si Si Si O O Si O O O O O Si Si O Si Si O Si Si Si O O O O O O O O O O Hf Hf Hf Hf Hf O Hf O O Hf Hf O O O O O O O O Hf O O O Hf Hf O Hf O O Hf Hf O Hf O O Hf O O O O O O Hf O O Hf Hf Hf O O Hf Hf Hf O Hf O O O O O O O O O Pr O O O O Pr O Pr O O Gd O Pr Gd O Pr O O O Pr", "tags": "01000010101100001000110010110110011101110110101010101000111111100011011021212121222121112212122222112212122111122221211112211211211122221111122111111111111111111111", "positions_angstrom": [[1.927, 1.31, 7.497], [6.606, 8.241, 10.612], [3.949, 4.829, 5.726], [0.362, 1.265, 5.376], [1.901, 1.433, 5.864], [4.692, 8.739, 5.242], [4.373, 6.451, 11.221], [2.369, 4.428, 5.856], [6.69, 6.323, 12.272], [0.579, 6.617, 7.3], [10.339, 8.389, 12.661], [6.375, 5.598, 13.706], [9.398, 4.539, 7.077], [5.057, 4.369, 7.927], [8.849, 8.543, 5.922], [2.846, 0.21, 5.35], [2.63, 6.392, 13.332], [0.757, 1.27, 8.614], [10.086, 7.746, 5.201], [2.122, 8.178, 5.721], [1.679, 10.394, 12.134], [10.206, 5.923, 11.793], [7.41, 8.107, 5.289], [7.438, 3.297, 8.302], [5.802, 2.929, 10.217], [5.612, 6.641, 6.536], [3.621, 8.669, 12.358], [10.582, 6.944, 14.8], [5.364, 5.053, 6.496], [1.419, 4.09, 11.692], [5.481, 1.681, 11.281], [6.166, 9.104, 7.36], [8.04, 3.655, 6.825], [9.341, 3.465, 11.332], [0.138, 4.891, 9.398], [9.544, 8.936, 8.886], [9.86, 1.13, 7.809], [2.731, 9.778, 13.222], [6.774, 0.551, 11.323], [1.224, 1.676, 10.031], [2.357, 2.89, 5.303], [8.351, 9.853, 9.516], [5.971, 6.708, 10.887], [6.804, 4.389, 6.015], [0.017, 4.491, 10.994], [1.598, 4.3, 7.312], [7.697, 4.652, 13.883], [5.981, 8.136, 6.052], [10.01, 9.521, 15.172], [1.528, 5.65, 5.101], [6.896, 9.82, 10.236], [9.491, 1.085, 6.222], [6.18, 4.044, 9.11], [8.904, 10.156, 5.77], [3.611, 9.394, 7.548], [0.962, 7.053, 5.783], [6.43, 6.782, 14.877], [9.907, 7.823, 10.016], [1.788, 7.467, 11.044], [0.481, 9.835, 8.833], [6.419, 5.542, 9.785], [8.259, 3.17, 15.922], [3.134, 7.11, 12.006], [8.875, 8.168, 7.496], [4.966, 9.235, 8.439], [0.256, 5.11, 7.815], [5.689, 10.416, 9.273], [0.145, 7.423, 11.401], [3.306, 9.262, 5.949], [0.3, 8.455, 14.266], [4.294, 8.263, 9.496], [8.444, 2.309, 6.002], [2.691, 6.646, 23.318], [2.713, 8.099, 19.514], [2.687, 1.397, 23.321], [5.996, 10.045, 15.924], [6.189, 9.086, 23.377], [7.987, 0.084, 17.845], [4.436, 1.436, 21.367], [8.622, 2.58, 17.429], [9.69, 5.275, 21.846], [4.439, 2.69, 22.951], [0.94, 7.938, 22.948], [9.815, 4.231, 18.137], [7.938, 7.939, 22.948], [0.647, 0.353, 17.856], [0.997, 6.993, 19.282], [9.642, 0.235, 19.779], [7.938, 1.439, 21.366], [0.939, 2.688, 22.949], [0.971, 1.722, 19.305], [2.69, 9.087, 23.38], [4.346, 3.07, 17.591], [0.941, 4.16, 21.56], [0.935, 1.438, 21.365], [2.69, 3.838, 23.378], [9.688, 6.643, 23.319], [7.936, 6.689, 21.364], [2.651, 0.324, 19.639], [2.643, 9.655, 17.906], [6.187, 6.646, 23.318], [9.689, 3.834, 23.372], [2.59, 4.873, 15.91], [2.692, 0.025, 21.852], [9.671, 9.406, 18.171], [6.189, 1.397, 23.321], [6.189, 5.275, 21.848], [4.919, 5.007, 13.944], [0.852, 5.561, 17.869], [7.902, 6.84, 19.275], [4.454, 1.754, 19.296], [7.939, 9.412, 21.561], [6.189, 0.026, 21.851], [9.69, 9.083, 23.372], [6.19, 3.837, 23.375], [8.011, 1.53, 19.256], [4.437, 6.687, 21.362], [6.327, 2.791, 19.194], [6.183, 8.02, 19.219], [0.97, 3.015, 17.588], [7.91, 5.36, 17.8], [4.439, 4.16, 21.561], [4.439, 7.937, 22.948], [8.159, 8.044, 17.539], [1.416, 2.526, 14.083], [7.94, 2.69, 22.949], [6.162, 9.594, 17.806], [6.031, 4.3, 17.93], [4.439, 9.41, 21.562], [2.748, 5.555, 19.601], [2.622, 4.317, 17.877], [4.394, 7.008, 19.21], [9.691, 0.025, 21.849], [0.943, 9.411, 21.562], [2.69, 5.275, 21.848], [7.939, 4.162, 21.56], [6.246, 0.32, 19.724], [9.736, 2.811, 19.591], [2.685, 2.845, 19.449], [9.669, 8.019, 19.588], [4.218, 8.306, 17.468], [9.689, 1.393, 23.321], [0.938, 6.686, 21.364], [9.619, 5.522, 19.734], [8.495, 6.62, 15.755], [5.708, 2.331, 12.741], [0.947, 8.373, 17.723], [4.006, 1.119, 10.949], [6.676, 3.51, 16.135], [0.502, 1.166, 15.648], [4.545, 0.37, 17.903], [4.037, 6.602, 15.387], [2.619, 0.292, 16.25], [4.518, 5.652, 17.625], [2.276, 2.092, 12.119], [9.444, 4.367, 15.934], [1.072, 4.811, 14.184], [7.889, 2.762, 12.794], [1.906, 8.883, 14.309], [4.67, 1.289, 15.591], [6.153, 5.516, 19.689], [8.669, 2.125, 14.759], [3.591, 0.514, 13.7], [2.588, 9.728, 10.106]]}, "notes_on_the_results": {"known_limit": "Where our DFT code holds a lanthanide's 4f shell in the core, it uses pslibrary's PAW files with an added f projector. That projector was set by agreement with VASP, so a repeat in VASP isn't wholly independent. "}, "run_times": ["melt and quench of 2 cells with the learned potential PET-MAD, 64 runs (164 atoms): 1,934 to 5,823 s each on 4 vCPUs (AMD EPYC, Intel Xeon).", "r²SCAN relaxation in VASP, 128 runs (164 atoms): 898 to 4,539 s each on 16 vCPUs (AMD EPYC, Intel Xeon).", "HSE06 single point in VASP, 4 runs (164 atoms): 1,324 to 2,390 s each on 16 vCPUs (AMD EPYC, Intel Xeon)."]}